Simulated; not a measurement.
{"formula": "AgPF6", "space_group": "Fm-3m", "property": "spin–orbit splittings at the band edges", "method": {"name": "r²SCAN with spin–orbit coupling", "program": "dft", "known_error": "In our tests on 11 semiconductors with no atom heavier than tellurium, r²SCAN's split-off energies were typically 5% under the measured ones (in Carrier and Wei, arXiv:cond-mat/0403409), while its gaps are usually too narrow, and its spin splittings have had only one test against measurement (Sakano et al., arXiv:1205.3005)."}, "notes": ["The bands, and so the gap, were made self-consistent with spin–orbit coupling, with no atom moved.", "The crystal has an inversion, which with time reversal keeps every level twofold, so no band's spins are split.", "Coordinates of k are in the reciprocal axes of the conventional cell.", "The remaining notes are on the crystal's structure and ground state.", "r²SCAN puts Cu's and Ag's filled d levels too high, so such a compound's gap is typically 1 to 2 eV too narrow, and can close."], "caution": "The crystal's structure or ground state is in some doubt; see the notes after the results.", "values": {"r²SCAN_gap_without_the_coupling_eV": 3.9, "r²SCAN_gap_with_the_coupling_eV": 3.8, "valence_top_at": "near k = (0.83, 0, 0)", "conduction_bottom_at": "Γ", "valence_spin_splitting_meV": 0, "valence_spin_splitting_coefficient_α_eV_Å": 0, "conduction_spin_splitting_meV": 0, "conduction_spin_splitting_coefficient_α_eV_Å": 0}, "structure": {"cell": {"a": 8.142}, "sites": [["Ag", "4a", 0, 0, 0], ["P", "4b", 0.5, 0.5, 0.5], ["F", "24e", 0.3014, 0, 0]], "relaxed_in": "r²SCAN", "starting_structure": "a calculated one from the Materials Project"}, "ground_state": {"method": "r²SCAN", "program": "dft", "energy_above_hull_meV_per_atom": 34, "magnetic_order": "none"}, "notes_on_the_results": {"notes": ["Without the coupling, neither edge is a threefold level that lies clear of the other bands, so no split-off energy is given.", "The remaining notes are on the crystal's structure and ground state.", "The crystal lies 34 meV per atom above another structure of this formula, one from Alexandria in space group R-3."]}, "run_times": {"this_property": ["r²SCAN+SOC single point with band energies (8 atoms, 4×4×4 k-mesh, with a search for the band edges over many further k-points): 7 s on 16 vCPUs (AMD EPYC)."]}}